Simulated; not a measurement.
{"material": "amorphous B₂O₃ on InAlAs₂", "family": "amorphous insulators on silicon, germanium and other cubic channels", "design": {"channel": "InAlAs2", "host": "B", "guest": null, "share": 0.2, "nitrogen": 0}, "what": "one periodic stack of amorphous B₂O₃ and InAlAs₂(001), with two interfaces", "formula": "Al24In24As40B72O120", "method": "A stack is periodic, with two abrupt interfaces on InAlAs₂(001), and has no native oxide, interlayer, hydrogen or fixed charge. Both of the channel's faces end in Al and In. The insulator has just enough extra anions to take the electrons of the faces' cut bonds. The channel is an unstrained, ordered cell of eight atoms, and not a random alloy. The insulator was melted and quenched between the faces by the learned potential PET-MAD, with every mass set to 25 u, under restraints that keep the channel whole, its back bonds free of anions, the anions apart and the film unpolarised. Then r²SCAN relaxed it for up to about eight steps at one k-point, with the channel's inner planes held, and lined up the two sides by the potentials at their atoms. The insulator's edges are medians over 6 cells of the glass alone, which PET-MAD quenched and r²SCAN relaxed. They are from PBE0 with 1/ε∞ of exact exchange, in one snapshot of PET-MAD's zero-point and 300 K vibrations. The channel's edges are HSE06's at r²SCAN's lattice, with the valence edge raised as spin–orbit coupling raises r²SCAN's. The code is our DFT code, but for the channel's lattice and spin–orbit shift and the glass's ε∞, which are VASP's.", "check_against_measurements": {"summary": "This method failed its check, against internal photoemission from one group on 12 channels and photoemission from seven groups on silicon. Between channels, a change in the insulator's conduction edge over the channel's valence edge was 0.68 eV off (root mean square), where 0.5 was allowed and predicting no change gives 0.70. A change of insulator was 0.69 eV off for electrons, against 0.64, and 0.87 for holes, against 0.92. Without silica, both were about twice as far off as predicting no change. Against internal photoemission, the conduction edges of insulators other than silica lay 0.5 eV too low on silicon, on average, and 0.5 eV too high on germanium. Barriers for holes were 0.7 eV too high on average, and Al₂O₃'s and HfO₂'s on silicon 0.9 to 2.3 eV too high. Nine of the alloy channels weren't compared, SiGe among them. The channel's gap, which the barrier for electrons subtracts, is unchecked, as are the density, the permittivity and the bonds.", "properties": {}}, "caveats": ["The potential feels no long-range field, and it sets where the ions near the interface end up, and so the interface's dipole. Melting eight pairs again in r²SCAN moved their mean barriers by up to 0.7 eV, and the standard errors leave that out.", "A stack has a gap if r²SCAN gives it over 0.3 eV at its one k-point. The others are averaged in, and the mean is unsound if they are the majority.", "By our own rule, a cell is partly crystallised if its cations' strongest Bragg peak is over half a perfect crystal's. Glassy ones have 0.15 to 0.4 of it, and some lie between.", "The hybrid's gaps of these glasses can miss those of real films by about 2 eV either way. Silica's is 9.9 eV against a measured 8.9 (Afanas'ev and Stesmans, 2000)."], "this_stack": {"electron_barrier_ev": 3.956, "hole_barrier_ev": 5.066, "r2scan_gap_at_one_k_point_ev": 2.14}, "mean_of_all_stacks": {"electron_barrier_ev": 4.237, "hole_barrier_ev": 4.786, "percent_with_a_gap": 100.0}, "partly_crystallised": false, "strongest_bragg_peak_of_the_cations": 0.115, "mean_atom_of_the_channel_faces": {"bonds_to_insulator_anions": 2.0, "bonds_to_insulator_cations": 0.0, "bonds_along_the_face": 0.0, "share_with_under_four_bonds": 0.0}, "largest_force_left_ev_angstrom": 0.163, "quench_ps": 14.1, "structure_from_learned_potential": {"lattice_angstrom": [[11.771, 0.0, 0.0], [0.0, 11.771, 0.0], [0.0, 0.0, 35.105]], "sites_fractional": [["Al", 0.003, 0.9881, 0.4179], ["In", 0.2251, 0.2302, 0.4175], ["Al", 0.9956, 0.506, 0.4191], ["In", 0.2845, 0.7879, 0.4176], ["Al", 0.4949, 0.9924, 0.4158], ["In", 0.7274, 0.2217, 0.4168], ["Al", 0.5224, 0.5228, 0.4183], ["In", 0.792, 0.7887, 0.4213], ["As", 0.1054, 0.3723, 0.3778], ["As", 0.3829, 0.1292, 0.3766], ["As", 0.1195, 0.8692, 0.3749], ["As", 0.3881, 0.628, 0.3779], ["As", 0.6114, 0.3722, 0.3784], ["As", 0.889, 0.1229, 0.3774], ["As", 0.6245, 0.8725, 0.3779], ["As", 0.8899, 0.6349, 0.3771], ["Al", 0.9965, 0.2493, 0.3348], ["In", 0.2505, 0.0008, 0.3347], ["Al", 0.003, 0.75, 0.3342], ["In", 0.2489, 0.4996, 0.3373], ["Al", 0.4975, 0.2513, 0.335], ["In", 0.7514, 0.9999, 0.3351], ["Al", 0.5047, 0.751, 0.336], ["In", 0.7524, 0.5025, 0.3373], ["As", 0.1142, 0.125, 0.2934], ["As", 0.3858, 0.375, 0.2934], ["As", 0.1142, 0.625, 0.2934], ["As", 0.3858, 0.875, 0.2934], ["As", 0.6142, 0.125, 0.2934], ["As", 0.8858, 0.375, 0.2934], ["As", 0.6142, 0.625, 0.2934], ["As", 0.8858, 0.875, 0.2934], ["Al", 0.0, 0.0, 0.2515], ["In", 0.25, 0.25, 0.2515], ["Al", 0.0, 0.5, 0.2515], ["In", 0.25, 0.75, 0.2515], ["Al", 0.5, 0.0, 0.2515], ["In", 0.75, 0.25, 0.2515], ["Al", 0.5, 0.5, 0.2515], ["In", 0.75, 0.75, 0.2515], ["As", 0.1142, 0.375, 0.2096], ["As", 0.3858, 0.125, 0.2096], ["As", 0.1142, 0.875, 0.2096], ["As", 0.3858, 0.625, 0.2096], ["As", 0.6142, 0.375, 0.2096], ["As", 0.8858, 0.125, 0.2096], ["As", 0.6142, 0.875, 0.2096], ["As", 0.8858, 0.625, 0.2096], ["Al", 0.0, 0.25, 0.1677], ["In", 0.25, 0.0, 0.1677], ["Al", 0.0, 0.75, 0.1677], ["In", 0.25, 0.5, 0.1677], ["Al", 0.5, 0.25, 0.1677], ["In", 0.75, 0.0, 0.1677], ["Al", 0.5, 0.75, 0.1677], ["In", 0.75, 0.5, 0.1677], ["As", 0.1142, 0.125, 0.1257], ["As", 0.3858, 0.375, 0.1257], ["As", 0.1142, 0.625, 0.1257], ["As", 0.3858, 0.875, 0.1257], ["As", 0.6142, 0.125, 0.1257], ["As", 0.8858, 0.375, 0.1257], ["As", 0.6142, 0.625, 0.1257], ["As", 0.8858, 0.875, 0.1257], ["Al", 0.0033, 0.9977, 0.0841], ["In", 0.2552, 0.2444, 0.0841], ["Al", 0.0033, 0.4981, 0.0834], ["In", 0.2528, 0.7469, 0.0824], ["Al", 0.5053, 0.9968, 0.0829], ["In", 0.7505, 0.2475, 0.0817], ["Al", 0.5047, 0.4967, 0.0833], ["In", 0.7535, 0.7463, 0.0825], ["As", 0.1192, 0.3693, 0.042], ["As", 0.3916, 0.122, 0.0403], ["As", 0.1155, 0.8729, 0.0404], ["As", 0.3946, 0.6243, 0.041], ["As", 0.6143, 0.3727, 0.0398], ["As", 0.8957, 0.1228, 0.0414], ["As", 0.6214, 0.8765, 0.0408], ["As", 0.8919, 0.6192, 0.0411], ["Al", 0.0198, 0.2355, 0.9981], ["In", 0.2341, 0.0182, 0.0012], ["Al", 0.983, 0.7616, 0.9986], ["In", 0.283, 0.4684, 0.0052], ["Al", 0.4957, 0.2553, 0.9968], ["In", 0.7898, 0.969, 0.0013], ["Al", 0.5308, 0.729, 0.9979], ["In", 0.7414, 0.5135, 0.9983], ["B", 0.337, 0.7793, 0.614], ["O", 0.1866, 0.9027, 0.468], ["O", 0.0251, 0.9519, 0.7898], ["O", 0.9882, 0.5393, 0.7546], ["O", 0.0382, 0.1944, 0.6227], ["B", 0.6648, 0.6519, 0.7622], ["B", 0.9326, 0.1933, 0.8228], ["O", 0.5969, 0.6284, 0.5897], ["O", 0.8657, 0.65, 0.8361], ["B", 0.7745, 0.3374, 0.5919], ["O", 0.5522, 0.1707, 0.7365], ["B", 0.9239, 0.2112, 0.6222], ["O", 0.9186, 0.3321, 0.4981], ["O", 0.6267, 0.6203, 0.4332], ["B", 0.8995, 0.9448, 0.5724], ["B", 0.8417, 0.3378, 0.9475], ["O", 0.9071, 0.0961, 0.9117], ["O", 0.5779, 0.1313, 0.5125], ["B", 0.1456, 0.6186, 0.9569], ["O", 0.555, 0.6787, 0.7537], ["B", 0.1181, 0.9815, 0.7676], ["O", 0.0848, 0.818, 0.8366], ["B", 0.4943, 0.634, 0.6086], ["O", 0.8804, 0.2993, 0.6014], ["B", 0.7911, 0.7054, 0.5137], ["O", 0.8906, 0.8521, 0.9785], ["O", 0.7302, 0.5802, 0.7411], ["O", 0.8832, 0.4509, 0.445], ["B", 0.4262, 0.0276, 0.85], ["B", 0.858, 0.0538, 0.6672], ["O", 0.7748, 0.2132, 0.4719], ["O", 0.4032, 0.8993, 0.4358], ["B", 0.7561, 0.5235, 0.7083], ["B", 0.4894, 0.5157, 0.4948], ["O", 0.6193, 0.624, 0.9877], ["B", 0.8355, 0.4891, 0.5453], ["O", 0.7477, 0.9123, 0.8821], ["B", 0.1706, 0.683, 0.7207], ["O", 0.4209, 0.717, 0.5975], ["B", 0.4898, 0.8795, 0.7059], ["O", 0.2336, 0.2653, 0.9355], ["B", 0.3124, 0.7802, 0.6799], ["O", 0.2804, 0.5888, 0.7756], ["O", 0.3436, 0.0477, 0.5632], ["B", 0.1882, 0.0212, 0.4665], ["B", 0.2568, 0.5202, 0.7444], ["B", 0.003, 0.8871, 0.8208], ["O", 0.1892, 0.7234, 0.8838], ["B", 0.5648, 0.2856, 0.5936], ["O", 0.4146, 0.8361, 0.6801], ["B", 0.4939, 0.7712, 0.7672], ["O", 0.3686, 0.801, 0.8623], ["O", 0.2768, 0.7417, 0.6452], ["O", 0.5388, 0.9964, 0.851], ["B", 0.9735, 0.6198, 0.527], ["O", 0.5873, 0.0857, 0.4424], ["O", 0.3195, 0.4251, 0.5762], ["O", 0.6539, 0.3368, 0.7155], ["O", 0.9889, 0.2278, 0.7909], ["O", 0.5505, 0.9916, 0.9424], ["B", 0.9683, 0.2441, 0.7528], ["O", 0.6638, 0.976, 0.4974], ["O", 0.2202, 0.5429, 0.9531], ["B", 0.6971, 0.9162, 0.5795], ["B", 0.6103, 0.0698, 0.4799], ["O", 0.9064, 0.7146, 0.7738], ["O", 0.4305, 0.4826, 0.5259], ["O", 0.3925, 0.3442, 0.9054], ["O", 0.8523, 0.1376, 0.6405], ["O", 0.9591, 0.0145, 0.6824], ["O", 0.079, 0.6015, 0.5127], ["O", 0.6062, 0.0926, 0.6495], ["B", 0.0853, 0.7469, 0.8679], ["O", 0.3866, 0.3393, 0.9737], ["B", 0.1392, 0.2383, 0.6104], ["O", 0.2668, 0.2162, 0.5356], ["B", 0.4756, 0.4142, 0.8965], ["B", 0.8824, 0.6933, 0.8716], ["O", 0.9964, 0.1667, 0.8541], ["O", 0.7257, 0.2383, 0.7661], ["O", 0.9985, 0.8825, 0.5716], ["O", 0.3094, 0.8803, 0.5974], ["O", 0.6254, 0.8263, 0.5809], ["O", 0.3687, 0.0431, 0.8838], ["O", 0.5195, 0.3742, 0.5737], ["O", 0.653, 0.8145, 0.9309], ["O", 0.7365, 0.0688, 0.9466], ["B", 0.6333, 0.0402, 0.5299], ["O", 0.5813, 0.9379, 0.694], ["O", 0.5719, 0.1806, 0.9634], ["O", 0.1481, 0.8232, 0.5305], ["O", 0.5508, 0.4796, 0.8876], ["O", 0.7613, 0.0014, 0.6798], ["O", 0.7959, 0.4408, 0.9499], ["B", 0.8288, 0.6839, 0.8014], ["B", 0.4374, 0.4555, 0.6504], ["O", 0.7678, 0.4306, 0.5688], ["O", 0.4492, 0.0066, 0.62], ["O", 0.6779, 0.2827, 0.603], ["B", 0.2749, 0.395, 0.6105], ["O", 0.1186, 0.0694, 0.4391], ["O", 0.3329, 0.4102, 0.6436], ["B", 0.9402, 0.4578, 0.7323], ["O", 0.2533, 0.2774, 0.4718], ["O", 0.7211, 0.9717, 0.8198], ["O", 0.9307, 0.5496, 0.5549], ["O", 0.2247, 0.9794, 0.7829], ["O", 0.9714, 0.3488, 0.7372], ["O", 0.796, 0.7205, 0.8958], ["B", 0.3678, 0.9794, 0.5938], ["O", 0.0993, 0.5748, 0.4454], ["O", 0.8634, 0.4833, 0.7038], ["B", 0.3422, 0.5474, 0.8058], ["O", 0.0991, 0.0161, 0.7313], ["B", 0.9875, 0.6556, 0.7546], ["O", 0.8993, 0.8903, 0.8389], ["O", 0.6549, 0.0187, 0.5666], ["O", 0.4774, 0.8171, 0.9625], ["B", 0.3229, 0.0409, 0.7826], ["B", 0.9668, 0.0652, 0.5233], ["O", 0.5044, 0.3913, 0.674], ["B", 0.791, 0.9252, 0.8463], ["O", 0.0721, 0.692, 0.9654], ["B", 0.8767, 0.2279, 0.4883], ["B", 0.7238, 0.1887, 0.8011], ["B", 0.1767, 0.1569, 0.9391], ["O", 0.2963, 0.4107, 0.7437], ["O", 0.1672, 0.3497, 0.6129], ["B", 0.638, 0.642, 0.4706], ["B", 0.6513, 0.7153, 0.5724], ["B", 0.2755, 0.802, 0.8849], ["O", 0.2658, 0.0793, 0.4864], ["O", 0.6237, 0.1429, 0.8145], ["B", 0.6469, 0.0112, 0.6737], ["O", 0.3693, 0.0915, 0.751], ["O", 0.6737, 0.5031, 0.6811], ["B", 0.5605, 0.8741, 0.9435], ["O", 0.2172, 0.1589, 0.5982], ["O", 0.9075, 0.7049, 0.5108], ["O", 0.4214, 0.2755, 0.7722], ["O", 0.3739, 0.4361, 0.8063], ["B", 0.0017, 0.1358, 0.8916], ["B", 0.4471, 0.1784, 0.7527], ["O", 0.2472, 0.7652, 0.7114], ["O", 0.4748, 0.8611, 0.7443], ["B", 0.0032, 0.0599, 0.7148], ["O", 0.9068, 0.9038, 0.4405], ["O", 0.8064, 0.4945, 0.5062], ["O", 0.4645, 0.4733, 0.4601], ["O", 0.9927, 0.7, 0.8846], ["O", 0.3707, 0.6176, 0.8347], ["O", 0.1054, 0.1332, 0.9078], ["O", 0.1984, 0.5691, 0.7155], ["B", 0.183, 0.8171, 0.4939], ["B", 0.3353, 0.3125, 0.9379], ["B", 0.7344, 0.8159, 0.9032], ["O", 0.4528, 0.7793, 0.8033], ["B", 0.518, 0.0996, 0.6245], ["O", 0.7302, 0.716, 0.4794], ["B", 0.868, 0.4264, 0.4821], ["O", 0.4718, 0.5573, 0.6364], ["B", 0.2773, 0.1421, 0.5654], ["B", 0.6086, 0.4101, 0.6891], ["O", 0.071, 0.7169, 0.7369], ["B", 0.3972, 0.7298, 0.8326], ["O", 0.7147, 0.6956, 0.7943], ["B", 0.4235, 0.4234, 0.5589], ["O", 0.8885, 0.0427, 0.5513], ["O", 0.1224, 0.1469, 0.9776], ["B", 0.0737, 0.9045, 0.5429], ["O", 0.2088, 0.7135, 0.4764], ["B", 0.3615, 0.3721, 0.7737], ["B", 0.6162, 0.0836, 0.9499], ["O", 0.7395, 0.6943, 0.5477], ["O", 0.2678, 0.0622, 0.9422], ["O", 0.8076, 0.9023, 0.591], ["O", 0.0665, 0.0038, 0.5226], ["B", 0.6398, 0.2481, 0.7394], ["O", 0.2631, 0.8879, 0.9111], ["O", 0.9505, 0.1395, 0.4955], ["O", 0.4958, 0.1977, 0.6047], ["O", 0.5715, 0.6017, 0.4992], ["B", 0.1262, 0.6251, 0.478], ["B", 0.6254, 0.0351, 0.8288], ["O", 0.9511, 0.155, 0.7287], ["B", 0.3031, 0.9967, 0.911], ["O", 0.7873, 0.2548, 0.9255], ["B", 0.8131, 0.1432, 0.9269], ["B", 0.2629, 0.1944, 0.4974], ["O", 0.9388, 0.3059, 0.9664], ["O", 0.8162, 0.1865, 0.8247], ["O", 0.3772, 0.0555, 0.8167]]}, "structure_after_r2scan": {"lattice_angstrom": [[11.771, 0.0, 0.0], [0.0, 11.771, 0.0], [0.0, 0.0, 35.105]], "sites_fractional": [["Al", 0.9948, 0.9837, 0.4174], ["In", 0.2218, 0.2228, 0.4195], ["Al", 0.9859, 0.4933, 0.4139], ["In", 0.2701, 0.7759, 0.4169], ["Al", 0.4821, 0.9818, 0.4205], ["In", 0.7617, 0.2545, 0.417], ["Al", 0.5138, 0.5162, 0.4171], ["In", 0.7813, 0.7862, 0.4197], ["As", 0.1085, 0.3654, 0.3771], ["As", 0.3813, 0.1245, 0.3792], ["As", 0.1138, 0.8676, 0.3747], ["As", 0.3829, 0.6249, 0.377], ["As", 0.6107, 0.3686, 0.3788], ["As", 0.8907, 0.1242, 0.3764], ["As", 0.616, 0.8741, 0.3789], ["As", 0.8832, 0.6334, 0.3764], ["Al", 0.9979, 0.2474, 0.3335], ["In", 0.2496, 0.9996, 0.3354], ["Al", 0.9998, 0.7477, 0.3337], ["In", 0.247, 0.4969, 0.3362], ["Al", 0.495, 0.2465, 0.3357], ["In", 0.748, 0.9992, 0.336], ["Al", 0.5021, 0.75, 0.336], ["In", 0.7477, 0.4999, 0.3365], ["As", 0.1142, 0.125, 0.2934], ["As", 0.3858, 0.375, 0.2934], ["As", 0.1142, 0.625, 0.2934], ["As", 0.3858, 0.875, 0.2934], ["As", 0.6142, 0.125, 0.2934], ["As", 0.8858, 0.375, 0.2934], ["As", 0.6142, 0.625, 0.2934], ["As", 0.8858, 0.875, 0.2934], ["Al", 0.0, 0.0, 0.2515], ["In", 0.25, 0.25, 0.2515], ["Al", 0.0, 0.5, 0.2515], ["In", 0.25, 0.75, 0.2515], ["Al", 0.5, 0.0, 0.2515], ["In", 0.75, 0.25, 0.2515], ["Al", 0.5, 0.5, 0.2515], ["In", 0.75, 0.75, 0.2515], ["As", 0.1142, 0.375, 0.2096], ["As", 0.3858, 0.125, 0.2096], ["As", 0.1142, 0.875, 0.2096], ["As", 0.3858, 0.625, 0.2096], ["As", 0.6142, 0.375, 0.2096], ["As", 0.8858, 0.125, 0.2096], ["As", 0.6142, 0.875, 0.2096], ["As", 0.8858, 0.625, 0.2096], ["Al", 0.0, 0.25, 0.1677], ["In", 0.25, 0.0, 0.1677], ["Al", 0.0, 0.75, 0.1677], ["In", 0.25, 0.5, 0.1677], ["Al", 0.5, 0.25, 0.1677], ["In", 0.75, 0.0, 0.1677], ["Al", 0.5, 0.75, 0.1677], ["In", 0.75, 0.5, 0.1677], ["As", 0.1142, 0.125, 0.1257], ["As", 0.3858, 0.375, 0.1257], ["As", 0.1142, 0.625, 0.1257], ["As", 0.3858, 0.875, 0.1257], ["As", 0.6142, 0.125, 0.1257], ["As", 0.8858, 0.375, 0.1257], ["As", 0.6142, 0.625, 0.1257], ["As", 0.8858, 0.875, 0.1257], ["Al", 0.0003, 0.0003, 0.0843], ["In", 0.2527, 0.2476, 0.0848], ["Al", 0.9998, 0.5017, 0.0837], ["In", 0.2504, 0.7495, 0.0836], ["Al", 0.5017, 0.9998, 0.0833], ["In", 0.7473, 0.2515, 0.0831], ["Al", 0.502, 0.5004, 0.0836], ["In", 0.7519, 0.7484, 0.0834], ["As", 0.1152, 0.3734, 0.0433], ["As", 0.3912, 0.1291, 0.0406], ["As", 0.1149, 0.8764, 0.0415], ["As", 0.3908, 0.6292, 0.0417], ["As", 0.618, 0.3823, 0.041], ["As", 0.8878, 0.1259, 0.043], ["As", 0.6151, 0.8749, 0.0419], ["As", 0.8894, 0.625, 0.0409], ["Al", 0.0088, 0.2431, 0.0014], ["In", 0.2277, 0.0284, 0.0038], ["Al", 0.9805, 0.7705, 0.0], ["In", 0.276, 0.4748, 0.0067], ["Al", 0.4954, 0.2697, 0.9996], ["In", 0.7798, 0.9719, 0.0036], ["Al", 0.5239, 0.7306, 0.9976], ["In", 0.7367, 0.5259, 0.9975], ["B", 0.3322, 0.7666, 0.6203], ["O", 0.1689, 0.8933, 0.4703], ["O", 0.9817, 0.9615, 0.7927], ["O", 0.9599, 0.5703, 0.7408], ["O", 0.9981, 0.2138, 0.6248], ["B", 0.6681, 0.6868, 0.7629], ["B", 0.9001, 0.2087, 0.832], ["O", 0.5828, 0.6203, 0.5872], ["O", 0.8097, 0.6642, 0.8518], ["B", 0.7371, 0.33, 0.5819], ["O", 0.5132, 0.196, 0.7541], ["B", 0.8842, 0.2269, 0.6212], ["O", 0.9213, 0.3391, 0.4945], ["O", 0.6161, 0.6159, 0.432], ["B", 0.8853, 0.9313, 0.5788], ["B", 0.8362, 0.351, 0.9496], ["O", 0.9048, 0.1061, 0.9193], ["O", 0.5744, 0.1252, 0.5207], ["B", 0.1389, 0.6252, 0.9577], ["O", 0.5641, 0.7281, 0.7533], ["B", 0.0726, 0.9997, 0.7712], ["O", 0.0643, 0.8511, 0.8427], ["B", 0.4827, 0.6144, 0.6073], ["O", 0.8432, 0.3015, 0.5945], ["B", 0.7673, 0.7168, 0.5125], ["O", 0.8915, 0.866, 0.981], ["O", 0.7284, 0.6175, 0.7395], ["O", 0.8682, 0.4214, 0.4354], ["B", 0.4015, 0.0252, 0.8527], ["B", 0.8132, 0.0919, 0.6726], ["O", 0.7929, 0.1978, 0.4713], ["O", 0.3864, 0.8856, 0.4365], ["B", 0.7246, 0.53, 0.7141], ["B", 0.4683, 0.5214, 0.493], ["O", 0.6069, 0.6244, 0.9832], ["B", 0.8038, 0.4773, 0.535], ["O", 0.7051, 0.8957, 0.8823], ["B", 0.1604, 0.7075, 0.7321], ["O", 0.404, 0.697, 0.6011], ["B", 0.4535, 0.9151, 0.7161], ["O", 0.2272, 0.2804, 0.9449], ["B", 0.2948, 0.8002, 0.6867], ["O", 0.2908, 0.6129, 0.7882], ["O", 0.3029, 0.0361, 0.5689], ["B", 0.173, 0.0113, 0.469], ["B", 0.2565, 0.546, 0.7579], ["B", 0.9729, 0.9027, 0.8258], ["O", 0.1815, 0.7391, 0.8811], ["B", 0.5283, 0.2818, 0.5867], ["O", 0.3851, 0.8731, 0.6883], ["B", 0.4899, 0.7972, 0.7732], ["O", 0.3642, 0.8216, 0.8666], ["O", 0.2848, 0.7358, 0.6545], ["O", 0.5135, 0.9958, 0.8491], ["B", 0.941, 0.616, 0.5253], ["O", 0.5604, 0.0633, 0.4527], ["O", 0.2947, 0.4281, 0.5742], ["O", 0.5924, 0.3728, 0.7347], ["O", 0.9431, 0.2124, 0.796], ["O", 0.5377, 0.0083, 0.9484], ["B", 0.9319, 0.2696, 0.7627], ["O", 0.6487, 0.9623, 0.5077], ["O", 0.2141, 0.5504, 0.9543], ["B", 0.6837, 0.9093, 0.5883], ["B", 0.5929, 0.0536, 0.4886], ["O", 0.9181, 0.6866, 0.7951], ["O", 0.4012, 0.4985, 0.5237], ["O", 0.3902, 0.3219, 0.9081], ["O", 0.8088, 0.1657, 0.6428], ["O", 0.9134, 0.0556, 0.6887], ["O", 0.0463, 0.592, 0.5123], ["O", 0.5557, 0.1236, 0.6564], ["B", 0.0732, 0.7652, 0.869], ["O", 0.3895, 0.3552, 0.9757], ["B", 0.1029, 0.2416, 0.6106], ["O", 0.2376, 0.2056, 0.5388], ["B", 0.4816, 0.3661, 0.8927], ["B", 0.8699, 0.7073, 0.8817], ["O", 0.9747, 0.1811, 0.8601], ["O", 0.6839, 0.2759, 0.7824], ["O", 0.9808, 0.8647, 0.5751], ["O", 0.3016, 0.8661, 0.6032], ["O", 0.6106, 0.8199, 0.5897], ["O", 0.3616, 0.0558, 0.8881], ["O", 0.4858, 0.3615, 0.5627], ["O", 0.6592, 0.842, 0.944], ["O", 0.7271, 0.0783, 0.9483], ["B", 0.625, 0.0333, 0.5388], ["O", 0.54, 0.9856, 0.7074], ["O", 0.57, 0.1989, 0.9651], ["O", 0.1246, 0.8067, 0.5315], ["O", 0.5638, 0.4056, 0.8765], ["O", 0.7164, 0.0459, 0.6877], ["O", 0.7945, 0.4562, 0.9487], ["B", 0.8163, 0.6852, 0.8138], ["B", 0.4122, 0.4466, 0.6518], ["O", 0.7305, 0.4093, 0.5534], ["O", 0.424, 0.0123, 0.6232], ["O", 0.6418, 0.2783, 0.5953], ["B", 0.2522, 0.3919, 0.6081], ["O", 0.1058, 0.063, 0.4417], ["O", 0.3109, 0.4003, 0.6416], ["B", 0.9028, 0.4701, 0.739], ["O", 0.2415, 0.2663, 0.4747], ["O", 0.7056, 0.9996, 0.8262], ["O", 0.8868, 0.5431, 0.5504], ["O", 0.181, 0.9851, 0.7836], ["O", 0.9345, 0.3856, 0.763], ["O", 0.8117, 0.7479, 0.9126], ["B", 0.3427, 0.9729, 0.5986], ["O", 0.0752, 0.5563, 0.4464], ["O", 0.8153, 0.4577, 0.7132], ["B", 0.3425, 0.5638, 0.8194], ["O", 0.0509, 0.0529, 0.7378], ["B", 0.9792, 0.6616, 0.7631], ["O", 0.8706, 0.8931, 0.8446], ["O", 0.644, 0.013, 0.576], ["O", 0.4689, 0.8273, 0.9643], ["B", 0.282, 0.0393, 0.7877], ["B", 0.9561, 0.0608, 0.5326], ["O", 0.4594, 0.4045, 0.6847], ["B", 0.7611, 0.9282, 0.8502], ["O", 0.0655, 0.6993, 0.9656], ["B", 0.8839, 0.2282, 0.4921], ["B", 0.6911, 0.2246, 0.8173], ["B", 0.1673, 0.1724, 0.9436], ["O", 0.2817, 0.4323, 0.758], ["O", 0.1437, 0.3491, 0.6105], ["B", 0.6206, 0.6445, 0.469], ["B", 0.6329, 0.7159, 0.5738], ["B", 0.2636, 0.8203, 0.8859], ["O", 0.2491, 0.0679, 0.4901], ["O", 0.5976, 0.167, 0.8307], ["B", 0.6011, 0.0512, 0.6829], ["O", 0.3345, 0.1013, 0.7595], ["O", 0.6319, 0.5123, 0.6908], ["B", 0.5536, 0.8923, 0.9503], ["O", 0.1691, 0.1511, 0.5994], ["O", 0.8839, 0.7092, 0.5107], ["O", 0.3647, 0.2759, 0.7903], ["O", 0.3506, 0.4486, 0.822], ["B", 0.9922, 0.1526, 0.8976], ["B", 0.4043, 0.1914, 0.7671], ["O", 0.2168, 0.7942, 0.7152], ["O", 0.4381, 0.8817, 0.7536], ["B", 0.9631, 0.1047, 0.7194], ["O", 0.8972, 0.8995, 0.4394], ["O", 0.7907, 0.4882, 0.4948], ["O", 0.4522, 0.4702, 0.4591], ["O", 0.9863, 0.7031, 0.8831], ["O", 0.3853, 0.632, 0.8467], ["O", 0.099, 0.1621, 0.9106], ["O", 0.2006, 0.5971, 0.7291], ["B", 0.1594, 0.8046, 0.4946], ["B", 0.3339, 0.3164, 0.9424], ["B", 0.7276, 0.8271, 0.9129], ["O", 0.4663, 0.7826, 0.8106], ["B", 0.48, 0.1133, 0.6273], ["O", 0.7099, 0.7219, 0.4777], ["B", 0.8596, 0.4176, 0.4745], ["O", 0.4692, 0.5251, 0.631], ["B", 0.2388, 0.1321, 0.5688], ["B", 0.5594, 0.4284, 0.7022], ["O", 0.0665, 0.7333, 0.7533], ["B", 0.4051, 0.7451, 0.8405], ["O", 0.7156, 0.7154, 0.7969], ["B", 0.3933, 0.4261, 0.5537], ["O", 0.876, 0.0323, 0.5594], ["O", 0.11, 0.1533, 0.9806], ["B", 0.0536, 0.8881, 0.5457], ["O", 0.1801, 0.7015, 0.476], ["B", 0.3316, 0.3847, 0.7898], ["B", 0.6088, 0.0989, 0.9531], ["O", 0.7127, 0.7101, 0.5457], ["O", 0.256, 0.076, 0.9447], ["O", 0.7946, 0.892, 0.599], ["O", 0.0483, 0.9906, 0.5274], ["B", 0.5935, 0.2801, 0.7574], ["O", 0.2418, 0.9054, 0.9114], ["O", 0.9513, 0.1541, 0.5116], ["O", 0.4577, 0.2029, 0.6032], ["O", 0.5503, 0.6078, 0.4973], ["B", 0.0989, 0.6127, 0.4782], ["B", 0.604, 0.0526, 0.8357], ["O", 0.9275, 0.2125, 0.729], ["B", 0.2884, 0.0119, 0.9134], ["O", 0.7817, 0.2651, 0.9288], ["B", 0.8065, 0.154, 0.9314], ["B", 0.2438, 0.1831, 0.5005], ["O", 0.9287, 0.3194, 0.9709], ["O", 0.7871, 0.226, 0.8391], ["O", 0.3322, 0.0327, 0.8225]]}, "definitions": "The barrier for holes is the channel's valence edge less the insulator's, and that for electrons is the insulator's conduction edge less the channel's. By our own rule, the glass's valence edge passes over one filled level for every 20 anions, which in oxides usually puts it 0.2 to 0.7 eV under the highest, and with nitrogen can put it further. Its conduction edge passes over up to as many empty levels that are spread over fewer than ten atoms.", "run_times": ["r²SCAN and HSE06 on the channel's crystal in our DFT code (8 atoms): 322 s on 16 vCPUs (Intel Xeon).", "melt, quench and vibrations of the glass with PET-MAD, 6 runs (130 atoms): 1,594 to 1,760 s each on 4 vCPUs (Intel Xeon).", "r²SCAN relaxation of the glass in our DFT code, 6 runs (130 atoms): 505 to 1,236 s each on 16 vCPUs (AMD EPYC, Intel Xeon).", "levels of the glass in our DFT code, once with HSE06 and twice with dielectric-dependent PBE0, 6 runs (130 atoms): 222 to 370 s each on 16 vCPUs (AMD EPYC, Intel Xeon).", "melt and quench of the insulator on the channel with PET-MAD, 10 runs (280 atoms): 725 to 1,945 s each on 16 vCPUs (AMD EPYC, Intel Xeon).", "r²SCAN relaxation of the stack in our DFT code, 10 runs (280 atoms): 270 to 1,037 s each on 16 vCPUs (AMD EPYC, Intel Xeon)."]}